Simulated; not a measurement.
{"formula": "Ca5ZnO6", "space_group": "C2/m", "property": "refractive index and optical absorption", "method": {"name": "r²SCAN by independent particles, moved to HSE06's gap, without excitons, local fields, phonons or spin–orbit coupling", "program": "dft", "known_error": "In our tests on 54 crystals with direct gaps over 1.2 eV, it missed the refractive index measured below the gap by 3% on average, while Abbe numbers were about a quarter too high, and absorption near the edge was often only half the measured."}, "notes": ["The remaining notes are on the crystal's structure and ground state.", "The gap in r²SCAN is typically 20 to 30% too narrow, by our tests."], "values": {"refractive_index_at_long_wavelengths": 1.87, "electronic_permittivity": 3.52, "refractive_index_at_589_nm": 1.91, "birefringence_at_long_wavelengths": 0.002, "birefringence_at_589_nm": 0.002, "abbe_number": 38, "onset_of_direct_absorption_at_1_per_μm_eV": 5.16, "onset_above_band_gap_eV": 0.01, "onset_of_direct_absorption_at_10_per_μm_eV": 5.83, "direct_absorption_at_589_nm_per_μm": 0, "efficiency_of_an_ideal_solar_cell_0.5_μm_thick_by_direct_absorption_percent": 0.0}, "structure": {"cell": {"a": 5.769, "b": 10.009, "c": 5.758, "beta": 109.37}, "sites": [["Ca", "2a", 0, 0, 0], ["Ca", "4g", 0, 0.3361, 0], ["Ca", "4h", 0, 0.1672, 0.5], ["Zn", "2d", 0, 0.5, 0.5], ["O", "4i", 0.2589, 0, 0.7417], ["O", "8j", 0.2444, 0.3381, 0.7465]], "relaxed_in": "r²SCAN", "starting_structure": "a calculated one from the Alexandria database"}, "ground_state": {"method": "r²SCAN", "program": "dft", "energy_above_hull_meV_per_atom": 58, "magnetic_order": "none"}, "notes_on_the_results": {"notes": ["Every transition is moved up by 0.96 eV, which makes the least direct gap 5.15 eV, as in HSE06. That is also its band gap.", "The transition across r²SCAN's least direct gap, at Γ, is allowed: its Kane energy 2|p|²/m is 6.82 eV, as a mean over polarisations. That is summed over the 3 transitions within about 0.03 eV of the lowest.", "The polarisations' onsets lie close together: their spread, from where one reaches 1 per μm to where all do, is 0.01 eV.", "Up to 12 eV, the mean ε₂, smoothed, has peaks of 4.1 at 7.1 eV, 4.2 at 9.0 eV and 5.0 at 11.3 eV.", "The onsets share the error of HSE06's gap. In our tests on crystals other than halides to which it gave 4 to 6 eV, HSE06 missed 14 measured band gaps by 0.4 eV on average, nearly always too narrow, and 28 edges of absorption by as much, either way."]}, "run_times": {"this_property": ["HSE06 single point with band energies (12 atoms, 36 k-points, bands at 4 k-points): 11 s on 16 vCPUs (AMD EPYC).", "r²SCAN single point with independent-particle optics, 2 runs (12 atoms, 5×5×5 k-mesh): 12 s (1 k-point for the optics, 46 empty bands) and 4.8 min (60 empty bands) on 4 vCPUs (AMD EPYC).", "Together these used 23 vCPU-minutes."]}}